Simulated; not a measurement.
{"fragment": "CH3CH", "formula": "C2H4", "face": "tetragonal MoSi₂(112)", "about": "Part of a network of reactions for the thermal atomic layer deposition of MoSi2 on itself. The slab was cut from the crystal at rev-vdW-DF2's lattice (a = 3.215, c = 7.867 Å), and is 8.3 Å thick, with its lowest 57% of atoms held and Si outermost. In rev-vdW-DF2 it had the lowest surface energy of 19 endings of 9 low-index faces that aren't polar, each in its smallest cell, at chemical potentials midway between those of the film's equilibria with its two neighbouring solids. In rev-vdW-DF2's tests of this slab with Cl, CO and an adatom, a finer k-mesh than the energies' moved an energy of adsorption by up to 0.02 eV (1.8%), a wider cell (where the site was the same) by 0.03 eV (2.3%), and more held layers by 0.09 eV (7.4%), where the percentages are of those energies' mean size. Its outer atoms shift off their symmetric places, in patterns that lie within 0.02 eV a cell of one another. The film is taken to be this form of the crystal, though it may grow in another, or be amorphous.", "method": "Plane-wave PAW DFT. rev-vdW-DF2 made the structures and vibrations, from starts that learned potentials proposed, and r²SCAN+rVV10, optB88-vdW and RPBE are single points on those structures. optB88-vdW is close kin to rev-vdW-DF2, so their agreement shows little, and RPBE has no dispersion, so it binds large fragments too weakly. A star marks what is adsorbed. Each fragment is alone in its cell on a clean face, where a film that grows is crowded and rough. Energies are electronic, with no zero-point energy unless they say so. The slab is Mo24Si60, with its lowest 48 atoms held, in a cell of 1.24 nm² by 25 Å, with a dipole correction. Its k-mesh is 2×2 shifted for structures and 3×3 for energies, which are extrapolated from a Gaussian smearing of 0.2 eV. Each energy had a search for lower electronic states. rev-vdW-DF2's also tested for a magnet, and the other methods have spin only where it found one. Free molecules and solids were relaxed in rev-vdW-DF2 too, in cells and meshes of their own, and each method has one cutoff for them and the slab. Atoms count as bonded within 1.22 times the sum of their covalent radii plus 0.1 Å, and hollows of different stacking aren't told apart. Wavenumbers are with the slab held still, so by the reduced mass the stretch of a bond to one of its atoms is too low, by up to about half where that atom is much the lighter.", "search": "The learned potential PET-MAD relaxed 40 starts, which were made by docking it at random sites. It then tried 16 changes to the lowest. Another learned potential relaxed 96 more starts. DFT relaxed 5 of the proposed structures.", "known_errors": ["Against 9 binding energies of H, O and small molecules on Ru, Rh and Ir, derived from measurements, the mean absolute error was 0.33 eV (29% of the mean size) in rev-vdW-DF2, 0.49 (43%) in r²SCAN+rVV10, 0.33 (29%) in optB88-vdW and 0.29 (25%) in RPBE. In rev-vdW-DF2, all of them were too strong. RPBE's error is mostly that of NH₃ and two alkanes, which it binds too weakly or not at all. In rev-vdW-DF2, 7 differences between them of over 0.2 eV (0.61 on average) were 25% off, and 100% had the right sign. So rev-vdW-DF2 missed our pass mark (0.2 eV and 25%, with differences under 50% off and 85% right in sign). Trends between faces are barely tested. No measured case had a halogen, a precursor or a large ligand, or was on Mo or a compound.", "A random 75 early fragments were searched again, about three times as hard and from another seed. In rev-vdW-DF2 that found a state over 0.1 eV lower (3% of a mean formation energy) in 6 of them, by at most 0.8 eV. The larger ones among them had had about 50 to 65 starts on PET-MAD, where later ones have 112."], "formation_energy_eV": {"reaction": "2 CH4(g) → CH3CH* + 2 H2(g)", "rev-vdW-DF2": 1.16, "r²SCAN+rVV10": 1.25, "optB88-vdW": 1.14, "RPBE": 1.84, "range": "0.70 eV, 52% of their mean size (0.11 eV without RPBE)", "signs": "agree"}, "in_rev-vdW-DF2": {"bonded": "C to 2 Si", "bonds_to_the_slab_Å": {"C1–Si(s)": [1.91, 1.97]}, "own_bonds_Å": {"C1–H2": 1.1, "C1–C3": 1.52, "C3–H4": 1.1, "C3–H5": 1.1, "C3–H6": 1.1}, "bader_charge_e": -1.16, "bader_charges_e": {"C1": -1.22, "H2": 0.04, "C3": 0.03, "H4": -0.0, "H5": 0.01, "H6": -0.0}, "work_function_eV": {"clean": 4.58, "with_it": 4.33}, "largest_move_of_a_slab_atom_Å": 0.22, "wavenumbers_cm-1": "117 165 185 293 428 499 825 944 1000 1026 1215 1345 1412 1421 2910 2931 2965 2988", "poses_and_their_eV_above_it_on_the_structures_mesh": [["C to 2 Si", 0.0], ["C to 2 Si", 0.08], ["C to 1 Mo and 1 Si", 0.14]], "structure_Å": "C1 0.00 0.00 1.21; H2 -0.87 -0.42 1.73; C3 1.19 0.19 2.13; H4 1.99 0.78 1.66; H5 0.88 0.71 3.05; H6 1.63 -0.78 2.42; Si(s) 0.00 -1.19 -0.37; Si(s) -0.64 1.40 0.06"}, "run_times": ["a search for a fragment's poses with the learned potential PET-MAD (90 atoms): 207 s on 16 vCPUs (AMD EPYC).", "relaxations with a learned potential, and not DFT (90 atoms): 14 s on one shared H100.", "rev-vdW-DF2 relaxation of a slab, 6 runs (84 to 90 atoms): 23 to 118 s each on 16 vCPUs (AMD EPYC).", "rev-vdW-DF2 single point on a slab, with a search for lower electronic states, 3 runs (84 to 90 atoms): 16 to 396 s each on 16 vCPUs (AMD EPYC).", "r²SCAN+rVV10 single point on a slab, with a search for lower electronic states, 2 runs (84 to 90 atoms): 92 to 174 s each on 16 vCPUs (AMD EPYC).", "optB88-vdW single point on a slab, with a search for lower electronic states, 2 runs (84 to 90 atoms): 29 to 69 s each on 16 vCPUs (AMD EPYC).", "RPBE single point on a slab, with a search for lower electronic states, 2 runs (84 to 90 atoms): 41 to 44 s each on 16 vCPUs (AMD EPYC).", "rev-vdW-DF2 force constants of an adsorbate by finite differences in the DFT code (90 atoms): 570 s on 16 vCPUs (AMD EPYC)."]}